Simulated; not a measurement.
{"formula": "BaAg2SiSe2S2", "space_group": "C2", "property": "lattice thermal conductivity", "of": {"temperature_K": 600}, "method": {"name": "the phonons' Boltzmann equation with three-phonon, four-phonon and isotope scattering, and wave-like tunnelling between branches, on forces from r²SCAN+rVV10", "program": "The DFT code, phono3py 4.13 and FourPhonon 1.3, with our own scripts for the force constants", "known_error": "In our tests near 300 K, some in PBEsol, crystals that were too anharmonic for this method or had imaginary modes came out at 0.3 to 4 times the measured value."}, "notes": ["Se and S are ordered here on sites with like surroundings, over which a real sample may mix them at random. The conductivity is the ordered model's. Scattering by disorder is left out, so the disordered alloy's may be several times lower, above all where it mixes unlike masses.", "An element's sites are numbered in the order in which the structure lists them.", "Wavevectors q are in the reciprocal axes of the conventional cell.", "The remaining notes are on the crystal's structure and ground state.", "r²SCAN+rVV10 puts Cu's and Ag's filled d levels too high, so such a compound's gap is typically 0.6 to 1.1 eV too narrow, and can close."], "caution": "Some of these results are doubtful; see the notes after them.", "values": {"conductivity_W_per_m_K": null}, "structure": {"cell": {"a": 9.661, "b": 8.041, "c": 6.851, "beta": 133.25}, "sites": [["Ag", "2a", 0, 0, 0], ["Ag", "2a", 0, 0.3857, 0], ["Ba", "2b", 0, 0.6792, 0.5], ["Si", "2b", 0, 0.1685, 0.5], ["Se", "4c", 0.1927, 0.3303, 0.8757], ["S", "4c", 0.18, 0.0226, 0.4933]], "relaxed_in": "r²SCAN+rVV10", "starting_structure": "a calculated one from the Open Quantum Materials Database"}, "ground_state": {"method": "r²SCAN+rVV10", "program": "dft", "energy_above_hull_meV_per_atom": 12, "magnetic_order": "none"}, "notes_on_the_results": {"notes": ["The conductivity isn't settled, since at 600 K the calculated widths of its phonons are on average 26.1% of their frequencies, counting none as over 100%, and we trust this perturbation theory only up to 8%. Without four-phonon scattering, whose calculated rates are unsure once they are so high, the mean width would be 9.5%. The fitted force constants give no imaginary phonon.", "The solution itself came to 0.35 W/(m K), as a mean over directions. That and the figures below may be far off, and count as no values. In our tests, crystals that were too anharmonic mostly came out at 0.4 to 0.9 times their measured conductivities, but CuI at 4 times. The force constants were fitted to the forces in 178 randomly displaced supercells, with Born charges found by perturbation theory with r²SCAN.", "By direction, the solution came to 0.37 W/(m K) along a, 0.29 along b and 0.48 along c, and its principal values are 0.29, 0.29 and 0.48. The lowest lies 1° from the normal to b and c.", "The heat capacity is 1.67 MJ/(m³ K). In displacements as large as classical thermal motion's, the cubic forces are 29% of the harmonic ones. The strongest bonds set that figure, which says little of a loosely held atom. Over all the modes, most of which carry little heat, the phonons' widths are on average 26.1% of their frequencies, and would be 9.5% without four-phonon scattering. Four-phonon collisions make 39% of the scattering of those that carry the heat.", "Half of the heat is carried by phonons below 28 cm⁻¹, and nine tenths below 148, in a spectrum that reaches 538 and whose widest gap runs from 313 to 405. Half is carried by free paths of over 1.6 nm, in modes that hold 0.85% of the heat capacity. Half is carried by phonons that are faster than 1.6 km/s, and half by those that live longer than 0.93 ps. These medians follow whichever modes still carry the heat, so more scattering can raise them.", "By frequency, in steps of 25 cm⁻¹ from zero, the shares of the heat are 45, 11, 16, 10, 7, 3, 2, 2, 1 and 1%, with 4% above 250. By branch, counted from the lowest at each wavevector, the first 6 carry 18, 28, 8, 1, 2 and 5%, and the other 18 together 38%.", "These are the 8 modes with the largest shares of the heat on this mesh of 1,386 wavevectors, each with its number of equivalent wavevectors, its frequency, speed and lifetime, and their joint share: branch 2 at q = (0, 1/9, 0), ×2, 9 cm⁻¹, 1.8 km/s, 32 ps, 3.7%; branch 2 at q = (1/7, 1/9, −1/11), ×4, 13 cm⁻¹, 1.9 km/s, 13 ps, 3.0%; branch 2 at q = (0, 0, 1/11), ×2, 12 cm⁻¹, 1.9 km/s, 16 ps, 2.9%; branch 2 at q = (0, 1/9, 1/11), ×4, 15 cm⁻¹, 1.9 km/s, 9.1 ps, 2.3%; branch 2 at q = (1/7, 0, −1/11), ×2, 9 cm⁻¹, 1.8 km/s, 18 ps, 2.2%; branch 3 at q = (1/7, 0, −1/11), ×2, 22 cm⁻¹, 4.2 km/s, 2.7 ps, 1.9%; branch 1 at q = (1/7, 1/9, −1/11), ×4, 12 cm⁻¹, 1.8 km/s, 7.8 ps, 1.7%; branch 1 at q = (1/7, 0, −1/11), ×2, 7 cm⁻¹, 1.6 km/s, 15 ps, 1.5%. The modes nearest Γ also stand for the longer waves that the mesh misses, so their shares, and those of the lowest frequencies, depend on the mesh. The four-phonon rates are sampled at random, so the lifetime and share of a mode that is scattered mostly that way can be far off.", "It would be 47% higher without four-phonon scattering, the same with one isotope of each element, and the same by relaxation times, which treat every collision as resisting the flow. Tunnelling between modes gives 61% of it, or 0.22 W/(m K), which is left out of the shares of the heat above. Our own correction for the longest sound waves, which phono3py's mesh samples poorly, gives 5% of the conductivity. In grains of 100 nm, whose walls scatter every phonon, it is 0.34 W/(m K), or 97% as much. That includes 0.22 W/(m K) of tunnelling, which was calculated again with the walls' scattering added to the modes' widths. Of the heat in those grains, tunnelling aside, half is carried below 37 cm⁻¹ and nine tenths below 153, and the lowest three branches carry 51%. With tunnelling, the conductivity within such a grain is 0.37 W/(m K) along a, 0.28 along b and 0.46 along c. Tunnelling isn't calculated again for the mean values without four-phonon scattering and with one isotope of each element, but is held at 0.22 W/(m K).", "By the fitted force constants, the lowest optical mode at Γ is 39 cm⁻¹, with 56% of its kinetic energy on Ag (52% on Ag2), 24% on Ba and 18% on Se; and the lowest mode of the waves that double the cell, at q = (1, 0, 1/2), is 29 cm⁻¹, with 75% of its kinetic energy on Ag (57% on Ag2 and 19% on Ag1) and 17% on Se. Under 40 cm⁻¹ the fit can be off by tens of cm⁻¹, and can hide a weak instability. A mode can be low because its atoms are heavy, so these shares needn't show which atom is held most loosely.", "At 600 K its phonons are strongly damped. Heat then also shifts their frequencies, which is left out, and can change the value by a third or more.", "A separate calculation of its harmonic spectrum, by frozen waves, found no imaginary mode at its own wavevectors."]}, "run_times": {"this_property": ["Drawing of randomly displaced supercells: 1 s on 4 vCPUs (AMD EPYC).", "r²SCAN+rVV10 single point, 144 runs: from 7 s (32 atoms, 2×2×2 k-mesh) to 19 s (40 atoms, 12 k-points) on 16 vCPUs (AMD EPYC), summing to 27 min.", "r²SCAN+rVV10 single point, 38 runs (24 atoms): from 14 s (9 k-points) to 20 s (12 k-points) on 4 vCPUs (AMD EPYC), summing to 11 min.", "r²SCAN DFPT permittivity and Born charges with their ground state (8 atoms, 5×5×5 k-mesh, further k-points of its own for the field's response): 38 s on 16 vCPUs (AMD EPYC).", "phono3py and FourPhonon, phonon Boltzmann transport with three-phonon scattering and randomly sampled four-phonon processes, after a fit of force constants to given forces (8 atoms, 1,386 three-phonon q-points): 5.6 min on 16 vCPUs (AMD EPYC).", "Together these used 9.6 vCPU-hours."]}}